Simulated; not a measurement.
{"property": "capture of carriers at a defect's level", "host": "bixbyite In₂O₃", "formula": "In2O3", "space_group": "Ia-3", "defect": "Al on a site of In next to Zn on a site of In", "symbol": "Al_In–Zn_In", "level": "(0/-1)", "lies_on": "site 1 of In's 2 kinds (6 O at a mean 2.18 Å in the crystal) and site 2 of In's 2 kinds (6 O at a mean 2.19 Å in the crystal)", "series": ["Capture at the levels of Al_In–Zn_In in bixbyite In₂O₃", "Capture at the (0/-1) level of Al_In in bixbyite In₂O₃, alone and with a neighbouring defect", "Capture at the (0/-1) level of Zn_In in bixbyite In₂O₃, alone and with a neighbouring defect"], "method": "Every value is calculated by DFT, and not measured, in our plane-wave PAW DFT code. Each is under its method's name: the screened hybrid HSE06; DD-r²SCAN, which is r²SCAN with a share of 1/ε∞ = 0.232 of unscreened exact exchange; the middle-range hybrid HISS; or plain r²SCAN, whose gap is too narrow. The cell has 160 sites, on r²SCAN's lattice, with one mean-value k-point and smooth cutoffs centred on 510 eV (HSE06 and HISS) and 540 eV (DD-r²SCAN and r²SCAN). Each charge's start came from a search of many sites, shapes and spins in r²SCAN and HSE06, on an earlier build. HSE06 relaxed those starts. To find two states that a downhill path joins, one charge's structure is then given the other charge and relaxed. Each method relaxed both states at those spins, and followed each along the line through the minima, with closed shells kept unpolarised. Lower electronic states were searched for at both minima's structures, and not at the other points. The points take a looser SCF tolerance than the default, which moved a test's energy by under 0.2 meV. Where the carrier leaves its orbital on the defect, the difference of the two curves is extended as a straight line. Levels have Kumagai and Oba's correction (Phys. Rev. B 89, 195205), and count from that method's own band edges. The ions beyond the cell are added, as a second vibration that a point charge displaces, to the relaxation energies, Huang–Rhys factors, light, barriers and cross-sections. Cross-sections follow Alkauskas, Yan and Van de Walle (Phys. Rev. B 90, 075202), on each method's anharmonic curves. All take HSE06's electron–phonon coupling with the bands within 26 meV of the edge, uncorrected for the cell's charge, and a point charge's Sommerfeld factor at HSE06's harmonic mean mass. That analysis is by our own code. There is no spin–orbit coupling, dispersion term, vibrational entropy or narrowing of the gap by vibrations.", "lab_check": {"result": "This kind missed most of the marks that were set before it was compared with measurements. Only its levels passed. The figures are HSE06's, mostly for Si, Ge and GaN, and no gate oxide or silicon nitride was checked.", "levels": "Passed in HSE06 and DD-r²SCAN, and missed in the other two. 55 of 57 were found, and missed by 0.13 eV on average (10% of the gap), and by up to 0.67. DD-r²SCAN's missed by 0.13, HISS's by 0.18 and r²SCAN's by 0.28. Differences within a host missed by 0.14 eV, which is 90% of their mean size, though those over 0.2 eV had the right sign in 93% of pairs. The only three in oxides (Ga₂O₃ and ZnO) were all about 0.4 eV too shallow (34 to 71% of their depth). HSE06's gaps of GaN and AlN are 8% too narrow, and the other hybrids' 5 to 16% too wide. Oxides' gaps may be further off.", "relaxation_energies": "Missed. 20 were too large by 0.17 eV on average (53% of the measured mean), as an offset and not a factor, and the other hybrids' were larger still. In GaN about 0.07 eV of that comes from how the measured ones are defined. Changes within a host were good to 28%, and those over 0.1 eV had the right sign in 96% of pairs. Ten phonon energies were 37% too low, largely as they leave out the ions beyond the cell.", "light": "Missed. All 16 energies were too low, by 0.45 eV on average (17%; DD-r²SCAN's missed by 12% and HISS's by 11%) and by up to 1.3 in ZnO, though changes over 0.2 eV within a host all had the right sign. Ten widths in GaN were within 11% on average, but their order was unreliable.", "cross_sections": "Missed badly. 30 of 44 got a value. The 16 that release under three times their relaxation energy were off by a median factor of 10, and by up to 10⁵. The other 14 were off by a median factor of about 6,000, and by up to 10¹⁰ or more, nearly all too low, as were all 7 at attractive centres.", "barriers": "Missed. The cross-sections' own had a value for only 11, which missed by 0.02 eV on average, or as much as their size. Of the 16 classical barriers on the curves, 8 were under 0.1 eV, and the rest were 0.12 to 2.3 eV. So a high barrier or a small cross-section here doesn't show that the real capture is slow."}, "known_error": "A random sample, of 69 levels of 25 defects, was repeated in HSE06 in a cell about twice as large, at one k-point. In gaps over 2 eV the levels moved by 0.3% of the gap on average, the relaxation energies by 1.5% of their mean and the barriers by 5% of theirs. In narrower gaps those were 1.3%, 7% and 27%, the last mostly in a few cases. Cross-sections typically moved under twofold, but at worst by over 10⁵ (in Ge). By the later, fuller set of those repeats, about one in nine distances between the minima, and one in seven Huang–Rhys factors, moved by 10% or more. Searching 26 crossings in all coordinates changed their barriers by about 20% of their mean, and lowered 5 by over 0.1 eV. In a small cell, VASP's HSE06 repeated 172 sums of the two relaxation energies to 0.3% of their mean in the wider gaps, and to 0.5% in the narrower. In one more it ended in another electronic state, and was 55% higher. A barrier that rests on an extended curve is rough. Searching 61 defects again, with three times the random moves, found a lower state at 7 of their 183 stable charges (4%).", "definitions": "Q is the mass-weighted distance along the straight line from the higher charge's minimum (x = 0) to the lower's (x = 1). A charge's relaxation energy is its energy at the other's structure above its own minimum. Its phonon energy is from the cell's curvature along Q about that minimum, and its Huang–Rhys factor counts the phonons in its relaxation. A barrier on the curves is the least classical energy at which the two states meet, with the carrier at its band's edge. Tunnelling or a crossing off the line can make a real activation energy far lower, and a repulsive centre's field adds to it. Marcus's is (released − λ)²/4λ, for the mean relaxation energy λ, where the two are within twofold. A capture is inverted if it releases more than the final charge's relaxation energy. Light's energies are vertical ones, between the level and that band's edge. They're given where they lie in the gap and both charges keep the carrier on the defect, and don't show that it glows. A width is at half height, for a Gaussian. It takes one vibration along the line for all those in the cell, and so is narrower than they would give wherever soft and stiff ones both take part. A cross-section is for direct capture by many phonons alone, into one final structure, and is the coefficient over √(3kT/m), with the density-of-states mass. It leaves out capture through excited or hydrogen-like states, other vibrations, Auger capture and light, so a real one can be far larger. The carrier is taken to be in its band, though many oxides trap holes by themselves. A host's atom between the sites, with an empty site beside it, has sometimes just swung aside by about 1 Å, with its bonds whole. A small v is a vacancy.", "notes_with_values_in_HSE06_unless_they_name_another_method": ["In this host HSE06 traps a hole with no defect, about 0.12 eV from its band's edge. So a defect binds one only by as much as its level is deeper than that.", "Some of these results are doubtful; see the notes after them."], "band_gap_eV": {"HSE06": 2.6, "DD-r²SCAN": 3.52, "HISS": 3.55, "r²SCAN": 1.67}, "level_above_valence_band_eV": {"HSE06": 1.1, "DD-r²SCAN": 1.66, "HISS": 1.62, "r²SCAN": 0.54}, "distance_between_the_minima_u½Å": {"HSE06": 3.01, "DD-r²SCAN": 3.26, "HISS": 3.47, "r²SCAN": 1.7}, "longest_move_of_an_atom_Å": {"HSE06": 0.21, "DD-r²SCAN": 0.23, "HISS": 0.24, "r²SCAN": 0.1}, "part_of_each_relaxation_energy_from_ions_beyond_the_cell_eV": 0.22, "states": [{"charge": 0, "net_spin_μB": 1, "structure_in_HSE06": "One Al lies on a 6-fold site of In, with 6 O at 1.91 to 2.03 Å. One Zn lies on a 6-fold site of In, with 5 O at 2.00 to 2.41 Å. Those two atoms are 3.60 Å apart.", "relaxation_is_a_rough_one_from_an_extended_curve_in": "r²SCAN", "relaxation_energy_eV": {"HSE06": 0.84, "DD-r²SCAN": 1.04, "HISS": 1.24, "r²SCAN": 0.44}, "phonon_energy_meV": {"HSE06": 27, "DD-r²SCAN": 28, "HISS": 29, "r²SCAN": 27}, "Huang_Rhys_factor": {"HSE06": 26.0, "DD-r²SCAN": 32.0, "HISS": 39.0, "r²SCAN": 11.0}}, {"charge": -1, "net_spin_μB": 0, "structure_in_HSE06": "One Al lies on a 6-fold site of In, with 6 O at 1.92 to 2.05 Å. One Zn lies on a 6-fold site of In, with 6 O at 2.07 to 2.37 Å. Those two atoms are 3.30 Å apart.", "relaxation_energy_eV": {"HSE06": 1.16, "DD-r²SCAN": 1.29, "HISS": 1.4, "r²SCAN": 0.62}, "phonon_energy_meV": {"HSE06": 31, "DD-r²SCAN": 31, "HISS": 30, "r²SCAN": 34}, "Huang_Rhys_factor": {"HSE06": 34.0, "DD-r²SCAN": 38.0, "HISS": 42.0, "r²SCAN": 15.0}}], "electron_capture": {"reaction": "Al_In–Zn_In(0) + e⁻ → Al_In–Zn_In(-1)", "centre": "neutral", "energy_released_eV": {"HSE06": 1.51, "DD-r²SCAN": 1.86, "HISS": 1.92, "r²SCAN": 1.13}, "barrier_on_the_curves_eV": {"HSE06": 0.02, "DD-r²SCAN": 0.07, "HISS": 0.06, "r²SCAN": 0.07}, "Marcus's_barrier_eV": {"HSE06": 0.06, "DD-r²SCAN": 0.1, "HISS": 0.07, "r²SCAN": 0.17}, "emitted_light_eV": {"HSE06": 0.35, "DD-r²SCAN": 0.57, "HISS": 0.53, "r²SCAN": 0.51}, "absorbed_light_that_frees_the_carrier_eV": {"HSE06": 2.34, "DD-r²SCAN": 2.9, "HISS": 3.17}, "doubts_on_the_cross_section": "In HSE06 and HISS the curves cross close to the minimum at which the coupling was taken, where a coupling that is linear in the move vanishes, so the cross-section may be off tenfold or more, mostly by being too small.", "direct_multiphonon_cross_section_at_300_K_cm²": {"HSE06": 2.2e-17, "DD-r²SCAN": 1.3e-17, "HISS": 1.5e-17, "r²SCAN": 1.2e-17}, "its_range_among_the_hybrids_in_decades": 0.2, "in_HSE06": {"coupling_eV_per_u½Å": 0.014, "coupling_taken_at": "Al_In–Zn_In(0)", "Sommerfeld_factor_at_300_K": 1.0, "coefficient_at_300_K_cm³_per_s": 5.6e-10, "cross_section_cm²": {"150 K": 2.1e-17, "450 K": 2.2e-17}, "its_activation_energy_near_300_K_eV": 0.0}}, "hole_capture": {"reaction": "Al_In–Zn_In(-1) + h⁺ → Al_In–Zn_In(0)", "centre": "attractive", "energy_released_eV": {"HSE06": 1.1, "DD-r²SCAN": 1.66, "HISS": 1.62, "r²SCAN": 0.54}, "barrier_rests_on_an_extended_curve_in": "HSE06, DD-r²SCAN, HISS and r²SCAN", "barrier_on_the_curves_eV": {"HSE06": 0.01, "HISS": 0.05, "r²SCAN": 0.01}, "Marcus's_barrier_eV": {"HSE06": 0.0, "DD-r²SCAN": 0.05, "HISS": 0.02, "r²SCAN": 0.0}, "emitted_light_eV": {"HSE06": 0.26, "DD-r²SCAN": 0.62, "HISS": 0.38}, "its_width_at_0_K_eV": {"DD-r²SCAN": 0.37}, "absorbed_light_that_frees_the_carrier_eV": {"HSE06": 2.26, "DD-r²SCAN": 2.95, "HISS": 3.02, "r²SCAN": 1.16}, "doubts_on_the_cross_section": "A value over 8.5e-15 cm² passes what s-wave scattering allows at 300 K, so it only shows that the capture is very fast.", "direct_multiphonon_cross_section_at_300_K_cm²": {"HSE06": 2.3e-13, "DD-r²SCAN": 5.5e-15, "HISS": 1.1e-13, "r²SCAN": 1.2e-13}, "its_range_among_the_hybrids_in_decades": 1.6, "in_HSE06": {"coupling_eV_per_u½Å": 0.012, "coupling_taken_at": "Al_In–Zn_In(0)", "Sommerfeld_factor_at_300_K": 33.0, "coefficient_at_300_K_cm³_per_s": 1.2e-06, "cross_section_cm²": {"150 K": 4.3e-13, "450 K": 1.5e-13}, "its_activation_energy_near_300_K_eV": -0.02}}, "agreement_between_methods": {"the_level_lies": {"in the gap's lower half": "HSE06, DD-r²SCAN, HISS and r²SCAN"}, "the_lower_barrier_on_the_curves_is": {"neither, within 0.05 eV or both too high": "HSE06 and HISS", "the electron's": "DD-r²SCAN", "the hole's": "r²SCAN"}, "the_electron's_capture_is": {"inverted": "HSE06, DD-r²SCAN, HISS and r²SCAN"}, "the_hole's_capture_is": {"inverted": "HSE06, DD-r²SCAN, HISS and r²SCAN"}, "range_of_λ_among_the_hybrids_as_percent_of_its_mean": 28}, "atoms_in_HSE06": {"orbital_that_takes_the_carrier": "By Löwdin's projections at x = 0.5 and one k-point, which can make like atoms differ, it has 61% on O4 (mostly p) and 14% on O1 (mostly p), and 2% on the half of the atoms that is furthest from the defect.", "bonds_and_near_distances_that_change_most_Å_from_0_to_-1": ["O4–Zn1 2.649 → 2.275", "O4–In1 2.346 → 2.186", "O6–Zn1 2.004 → 2.137", "O2–Al1 1.919 → 2.043", "O4–In2 2.246 → 2.132", "In2–O11 2.199 → 2.283"], "columns": "atom | place at x = 0, in Å from the defect's middle | move to x = 1, in Å | moments at x = 0 and 1, in μB | Bader charges likewise", "nearest_atoms": ["Al1 | -1.18 0.00 1.36 | 0.08 -0.06 -0.11 | 0.01 0.00 | 2.58 2.58", "Zn1 | 1.18 0.00 -1.36 | -0.13 -0.06 0.12 | 0.01 0.00 | 1.36 1.37", "O1 | 0.12 1.10 0.49 | 0.01 0.12 0.02 | 0.10 0.00 | -1.39 -1.43", "O2 | -1.98 1.25 2.58 | 0.00 -0.01 -0.01 | 0.00 0.00 | -1.43 -1.40", "O3 | -2.44 -1.32 2.14 | 0.00 -0.02 -0.01 | 0.02 0.00 | -1.40 -1.40", "O4 | -0.49 -1.41 0.14 | 0.17 0.06 -0.10 | 0.77 0.00 | -0.91 -1.42", "O5 | -2.44 0.76 0.01 | 0.02 -0.01 -0.02 | 0.00 0.00 | -1.40 -1.41", "O6 | 2.63 0.92 -2.38 | -0.03 -0.02 0.02 | 0.00 0.00 | -1.31 -1.30", "O7 | 0.14 -0.90 2.61 | -0.01 0.01 -0.01 | 0.00 0.00 | -1.40 -1.41", "O8 | 2.46 -1.01 -0.15 | 0.08 0.00 -0.01 | 0.01 0.00 | -1.30 -1.30", "O9 | -0.12 1.33 -2.40 | -0.03 -0.01 0.01 | 0.00 0.00 | -1.31 -1.31", "O10 | 0.30 -1.41 -2.70 | -0.02 -0.01 -0.08 | 0.01 0.00 | -1.30 -1.31", "In1 | 1.40 -2.19 1.30 | -0.07 0.02 -0.09 | 0.00 0.00 | 1.96 1.96", "In2 | -1.16 -2.59 -1.65 | 0.04 0.05 0.10 | 0.00 0.00 | 1.97 1.96", "O11 | -2.56 -3.80 -2.83 | 0.02 0.01 0.02 | 0.00 0.00 | -1.31 -1.32"]}, "curves_in_HSE06": {"columns": "x | Q in u½Å | the cell's energy in eV above its own minimum, of Al_In–Zn_In(0) | of Al_In–Zn_In(-1). Brackets mark a point that the curve leaves out, as one charge's electrons are changing their state there or before it, and a dash one that wasn't obtained.", "points": ["-1.70 | -5.11 | 2.608 | (5.763)", "-1.26 | -3.79 | 1.406 | 4.240", "-0.84 | -2.53 | 0.609 | 2.942", "-0.43 | -1.29 | 0.155 | 1.850", "0.00 | 0.00 | 0.000 | 0.941", "0.25 | 0.75 | 0.049 | 0.541", "0.50 | 1.51 | 0.185 | 0.246", "0.75 | 2.26 | 0.387 | 0.063", "1.00 | 3.01 | (0.613) | 0.000", "1.37 | 4.14 | (0.866) | 0.154", "1.73 | 5.22 | – | 0.623", "2.07 | 6.25 | – | 1.433", "2.40 | 7.24 | – | 2.649"]}, "host_crystal": {"primitive_cell_Å": ["5.0785 5.0785 5.0785", "5.0785 -5.0785 -5.0785", "-5.0785 5.0785 -5.0785"], "supercell_matrix": [[-1, 1, 0], [-1, -1, -2], [-1, -2, -1]], "nearest_image_Å": 14.4, "means_over_directions_in_r²SCAN": {"optical_permittivity": 4.31, "static_permittivity": 10.5, "mean_longitudinal_optical_phonon_meV": 70}, "masses_of_one_band_and_valley_in_HSE06": {"electron": {"density_of_states": 0.22, "harmonic_mean": 0.22}, "hole": {"density_of_states": 5.0, "harmonic_mean": 4.4}}}, "notes_on_the_results": {"notes_with_values_in_HSE06_unless_they_name_another_method": ["The search for starts, in HSE06 or r²SCAN, met a state a little under its own lowest Al_In–Zn_In(0), at this charge or another, in which the host had rearranged further or another defect had formed. That state wasn't taken as a start.", "In HSE06 the carrier changes its orbital on the defect between the minima. The curves keep to one orbital, so barriers beyond that change are less sure."]}, "run_times": ["HSE06 relaxation and search for lower electronic states in our DFT code, 3 runs (160 atoms): 24 to 33 s each on one H100.", "HSE06 in our DFT code: both charges' relaxations, the points of both curves, and the searches for lower electronic states (160 atoms): 229 s on one H100.", "HSE06 relaxation of the perfect supercell, and band edges in the primitive cell, in our DFT code (160 atoms): 18 s on one H200.", "HSE06 electron–phonon couplings with the band edges in our DFT code (160 atoms): 250 s on one H100.", "DD-r²SCAN in our DFT code: both charges' relaxations, the points of both curves, and the searches for lower electronic states (160 atoms): 315 s on one H100.", "DD-r²SCAN relaxation of the perfect supercell, and band edges in the primitive cell, in our DFT code (160 atoms): 17 s on one H100.", "HISS in our DFT code: both charges' relaxations, the points of both curves, and the searches for lower electronic states (160 atoms): 279 s on one H100.", "HISS relaxation of the perfect supercell, and band edges in the primitive cell, in our DFT code (160 atoms): 38 s on one H200.", "r²SCAN in our DFT code: both charges' relaxations, the points of both curves, and the searches for lower electronic states (160 atoms): 929 s on 32 vCPUs (Intel Xeon 6975P-C).", "r²SCAN relaxation of the perfect supercell, and band edges in the primitive cell, in our DFT code (160 atoms): 28 s on 32 vCPUs (AMD EPYC)."]}